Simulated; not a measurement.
{"formula": "SrNi2V2O8", "space_group": "I4_1cd", "property": "piezoelectric response", "method": {"name": "r²SCAN+U (U = 2.4 eV on Ni and 1 eV on V), from the Berry phases and stresses of strained cells, the Born charges and the vibrations at Γ, at 0 K, with those charges from Berry phases, and with the electronic permittivity in HSE06, in its magnetic order", "program": "dft", "known_error": "In our tests of r²SCAN on three crystals like wurtzite, d₃₃ was 2 to 20% from the measured one, and a soft crystal's coefficients, or those whose electrons' and atoms' parts largely cancel, can be much further off; none of those tests was on a magnet."}, "notes": ["Perturbation theory here doesn't take r²SCAN with spin, so the electronic permittivity, on which k² and g rest in part, is HSE06's. In our tests HSE06's electronic permittivity was 5% below the measured one in MnO, and 7 to 25% below PBEsol+U's in four oxides.", "The coefficients are the independent ones of one domain, in Voigt's notation, with x along a and y in the plane of a and b. e is for a held strain, and d for a free crystal. Both change sign in the inverted crystal.", "The remaining notes are on the crystal's structure and ground state.", "In our tests on oxides of divalent Mn or Ni, the gap in r²SCAN with a U was mostly too narrow, by up to 1.8 eV.", "r²SCAN+U can choose the wrong magnetic order, or give one to a crystal that really has none."], "caution": "Some of these results are doubtful; see the notes after them.", "values": {"largest_longitudinal_e_C_per_m2": 0.76, "largest_longitudinal_d_pC_per_N": 5.4, "largest_shear_d_pC_per_N": 4.4, "size_of_hydrostatic_d_pC_per_N": 4.6, "largest_longitudinal_g_mV_m_per_N": 43.3, "largest_thickness_coupling_k2_percent": 3.1, "largest_shear_thickness_coupling_k2_percent": 1.0, "largest_clamped_film_e31f_C_per_m2": 0.07, "largest_harvesting_figure_GPa": 0.04, "e_C_per_m2": {"e15": -0.24, "e31": -0.25, "e33": -0.76}, "d_pC_per_N": {"d15": -4.4, "d31": 0.4, "d33": -5.4}, "elastic_constants_GPa": {"C11": 175, "C12": 72.2, "C13": 64.5, "C33": 150, "C44": 55.0, "C66": 49.6}}, "structure": {"cell": {"a": 12.179, "c": 8.335}, "sites": [["Sr", "8a", 0, 0, 0], ["Ni", "16b", 0.1666, 0.17, 0.2809], ["V", "16b", 0.0797, 0.2592, 0.9097], ["O", "16b", 0.0037, 0.3521, 0.5035], ["O", "16b", 0.0015, 0.171, 0.3088], ["O", "16b", 0.1605, 0.3314, 0.7741], ["O", "16b", 0.1573, 0.1795, 0.0401]], "relaxed_in": "r²SCAN+U (U = 2.4 eV on Ni and 1 eV on V)", "starting_structure": "a measured one from the Crystallography Open Database"}, "ground_state": {"method": "r²SCAN+U", "program": "dft", "energy_above_hull_meV_per_atom": 0, "magnetic_order": "antiferromagnetic"}, "notes_on_the_results": {"notes": ["The longitudinal e is largest in size along c, at −0.76 C/m². Of that, +0.04 comes from the electrons with the atoms held, and −0.80 from the atoms' shifts, to which the vibration at 53 cm⁻¹ (50% Sr, 23% O and 22% V, by kinetic energy) gives −0.71.", "A plate's most nearly longitudinal thickness vibration has a coupling k² of up to 3.1%, with the plate's normal along c. Along it, the static permittivity with the cell held is 13.6, and the stiffness against stretching is 150 GPa. A shear thickness vibration's k² is up to 1.0%, with the normal along any direction normal to c. Its motion is along (x, y, z) = (0.00, 0.00, 1.00) if the normal lies along x, with an e of 0.24 C/m² in size and a stiffness at zero field of 55.0 GPa. The static permittivity along that normal is 11.6.", "In a film that its substrate holds in the plane, the transverse coefficient e₃₁,f, which is the charge on its faces for a stretch in the plane, is up to 0.07 C/m² in size, with the film's normal along c. With that normal, e₃₁,f is +0.07 C/m² for any stretch in the plane. Of the +0.07, −0.04 comes from the electrons with the atoms held, and +0.11 from the atoms' shifts, to which the vibration at 53 cm⁻¹ (50% Sr, 23% O and 22% V, by kinetic energy) gives +0.17. The harvesting figure e₃₁,f²/ε is under 0.1 GPa.", "In size, the largest longitudinal d is 5.4 pC/N, along c. The largest voltage coefficient g of a plate with electrodes on its faces, which is d over the free crystal's permittivity, both along its normal, is 43.3 mV m/N, along c. The largest shear coefficient of any cut is 4.4 pC/N in size, with the field along any direction 67° from c, and the shear in a plane that contains the field. The hydrostatic coefficient, which is the polarisation that an equal pressure on all sides gives, is 4.6 pC/N in size. For a field along the polar axis, in whichever sense gives the larger result, the least of the three principal strain coefficients is −0.4 pC/N. That is no further from zero than its error of 0.8 pC/N, so its sign isn't settled.", "For comparison, the crystal was relaxed again and calculated wholly in PBEsol, with a U of 6.2 eV on Ni and 2.4 eV on V. Its volume there is 0.4% smaller. Its gap on the k-mesh is then 3.14 eV. That gives a largest longitudinal e of 0.71 C/m² and d of 4.9 pC/N. That relaxation, and any run in PBEsol with phonons or Berry phases, count in this record's times, but not in its values."]}, "run_times": {"this_property": ["r²SCAN+U finite-difference Γ-point phonons with their ground state (52 atoms, 3×3×3 k-mesh, spin-polarised): 63 min on 16 vCPUs (AMD EPYC).", "r²SCAN+U single point with Berry-phase polarisation, 45 runs (52 atoms, 3×3×3 k-mesh, spin-polarised): 41 to 87 s each on 16 vCPUs (AMD EPYC), summing to 49 min.", "HSE06 single point (52 atoms, 4 k-points, spin-polarised): 92 s on 16 vCPUs (AMD EPYC).", "HSE06 DFPT permittivity and Born charges with their ground state (52 atoms, 4 k-points, further k-points of its own for the field's response, spin-polarised): 11 min on 32 vCPUs (AMD EPYC).", "PBEsol+U single point, 2 runs (52 atoms, spin-polarised): 26 s (3×3×3 k-mesh) and 62 s (81 k-points) on 16 vCPUs (AMD EPYC).", "PBEsol+U relaxation (52 atoms, 3×3×3 k-mesh, spin-polarised, 5 steps): 49 s on 16 vCPUs (AMD EPYC).", "PBEsol+U single point with band energies, 3 runs (52 atoms, 81 k-points, spin-polarised): from 60 s (bands at 14 k-points) to 1.7 min (bands at 26 k-points) on 16 vCPUs (AMD EPYC), summing to 4.3 min.", "PBEsol+U DFPT Γ-point phonons, permittivity and Born charges with their ground state (52 atoms, 3×3×3 k-mesh, further k-points of its own for the field's response, spin-polarised): 20 min on 16 vCPUs (AMD EPYC).", "PBEsol+U single point with Berry-phase polarisation, 5 runs (52 atoms, 3×3×3 k-mesh, spin-polarised): 31 to 60 s each on 16 vCPUs (AMD EPYC), summing to 3.5 min.", "Together these used 44 vCPU-hours."]}}